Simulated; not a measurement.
{"fragment": "BHCl2", "formula": "BHCl2", "face": "Mo(321)", "about": "Part of a network of reactions for the thermal atomic layer deposition of Mo on itself. The slab was cut from the crystal at rev-vdW-DF2's lattice (a = 3.149 Å), and is 8.2 Å thick, with its lowest 45% of atoms held. It has narrow (110) terraces, between close-packed steps. In rev-vdW-DF2's tests of this slab with Cl, CO and an adatom, a finer k-mesh than the energies' moved an energy of adsorption by up to 0.02 eV (0.9%), a wider cell (where the site was the same) by 0.010 eV (0.5%), and more held layers by 0.007 eV (0.4%), where the percentages are of those energies' mean size.", "method": "Plane-wave PAW DFT. rev-vdW-DF2 made the structures and vibrations, from starts that learned potentials proposed, and r²SCAN+rVV10, optB88-vdW and RPBE are single points on those structures. optB88-vdW is close kin to rev-vdW-DF2, so their agreement shows little, and RPBE has no dispersion, so it binds large fragments too weakly. A star marks what is adsorbed. Each fragment is alone in its cell on a clean face, where a film that grows is crowded and rough. Energies are electronic, with no zero-point energy unless they say so. The slab is Mo66, with its lowest 30 atoms held, in a cell of 1.11 nm² by 25 Å, with a dipole correction. Its k-mesh is 2×2 shifted for structures and 3×3 for energies, which are extrapolated from a Gaussian smearing of 0.2 eV. Each energy had a search for lower electronic states. rev-vdW-DF2's also tested for a magnet, and the other methods have spin only where it found one. Free molecules and solids were relaxed in rev-vdW-DF2 too, in cells and meshes of their own, and each method has one cutoff for them and the slab. Atoms count as bonded within 1.22 times the sum of their covalent radii plus 0.1 Å, and hollows of different stacking aren't told apart. Wavenumbers are with the slab held still, so by the reduced mass the stretch of a bond to one of its atoms is too low, by up to about half where that atom is much the lighter.", "search": "The learned potential PET-MAD relaxed 112 starts, which were made by docking it at random sites. It then tried 64 changes to the lowest. Another learned potential relaxed 144 more starts. DFT relaxed 5 of the proposed structures.", "known_errors": ["Against 9 binding energies of H, O and small molecules on Ru, Rh and Ir, derived from measurements, the mean absolute error was 0.33 eV (29% of the mean size) in rev-vdW-DF2, 0.49 (43%) in r²SCAN+rVV10, 0.33 (29%) in optB88-vdW and 0.29 (25%) in RPBE. In rev-vdW-DF2, all of them were too strong. RPBE's error is mostly that of NH₃ and two alkanes, which it binds too weakly or not at all. In rev-vdW-DF2, 7 differences between them of over 0.2 eV (0.61 on average) were 25% off, and 100% had the right sign. So rev-vdW-DF2 missed our pass mark (0.2 eV and 25%, with differences under 50% off and 85% right in sign). Trends between faces are barely tested. No measured case had a halogen, a precursor or a large ligand, or was on Mo or a compound.", "A random 75 early fragments were searched again, about three times as hard and from another seed. In rev-vdW-DF2 that found a state over 0.1 eV lower (3% of a mean formation energy) in 6 of them, by at most 0.8 eV. The larger ones among them had had about 50 to 65 starts on PET-MAD, where later ones have 112."], "first_starts_that_became_something_else_on_PET-MAD": {"BH* + 2 Cl*": 25, "BHCl* + Cl*": 22, "BCl* + Cl* + H*": 1}, "adsorption_energy_eV": {"reaction": "BHCl2(g) → BHCl2*", "rev-vdW-DF2": -2.51, "r²SCAN+rVV10": -2.79, "optB88-vdW": -2.4, "RPBE": -1.42, "range": "1.37 eV, 60% of their mean size (0.39 eV without RPBE)", "signs": "agree"}, "formation_energy_eV": {"reaction": "2 HCl(g) + BH3(g) → BHCl2* + 2 H2(g)", "rev-vdW-DF2": -4.29, "r²SCAN+rVV10": -4.56, "optB88-vdW": -4.19, "RPBE": -3.03, "range": "1.53 eV, 38% of their mean size (0.37 eV without RPBE)", "signs": "agree"}, "desorption": {"about": "Whole, by detailed balance with an ideal gas, assuming that every collision sticks with no barrier, on 15 sites a nm². It may react sooner. The adsorbate's atoms vibrate harmonically on a rigid slab, with imaginary modes and those under 50 cm⁻¹ raised to that, which understates the entropy of what is loosely bound.", "°C": [200, 300, 400], "rev-vdW-DF2_zero_point_change_on_adsorbing_eV": -0.01, "free_energy_of_adsorption_at_10_Pa_eV": {"rev-vdW-DF2": [-1.23, -0.97, -0.71], "r²SCAN+rVV10": [-1.51, -1.24, -0.99], "optB88-vdW": [-1.12, -0.86, -0.6], "RPBE": [-0.13, 0.13, 0.39]}, "log10_rate_constant_per_s": {"rev-vdW-DF2": [-9.1, -4.6, -1.4], "r²SCAN+rVV10": [-12.1, -7.0, -3.5], "optB88-vdW": [-8.0, -3.6, -0.6], "RPBE": [2.5, 5.0, 6.8], "range": [14.6, 12.0, 10.3], "range_without_RPBE": [4.1, 3.4, 2.9]}}, "in_rev-vdW-DF2": {"bonded": "Cl to 2 Mo; B to 3 Mo; H to 1 Mo; Cl to 1 Mo", "bonds_to_the_slab_Å": {"Cl1–Mo(s)": [2.62, 2.62], "B2–Mo(s)": [2.33, 2.35, 2.68], "H3–Mo(s)": [2.0], "Cl4–Mo(s)": [2.51]}, "own_bonds_Å": {"Cl1–B2": 1.98, "B2–H3": 1.27, "B2–Cl4": 1.93}, "bader_charge_e": -0.95, "bader_charges_e": {"Cl1": -0.64, "B2": 0.83, "H3": -0.54, "Cl4": -0.6}, "work_function_eV": {"clean": 4.45, "with_it": 4.43}, "d_band_centre_of_the_bonded_atoms_when_clean_eV": -0.19, "largest_move_of_a_slab_atom_Å": 0.12, "wavenumbers_cm-1": "82 110 140 157 193 240 340 463 469 779 1181 2004", "poses_and_their_eV_above_it_on_the_structures_mesh": [["Cl to 2 Mo; B to 3 Mo; H to 1 Mo; Cl to 1 Mo", 0.0], ["Cl to 1 Mo (×2); B to 3 Mo; H to 1 Mo", 0.05]], "structure_Å": "Cl1 0.00 0.00 1.34; B2 -1.34 -1.45 1.14; H3 -0.74 -2.45 1.63; Cl4 -2.75 -0.96 2.36; Mo(s) -0.38 1.62 -0.68; Mo(s) 1.59 -0.32 -0.71; Mo(s) -1.37 -0.84 -1.47; Mo(s) -1.28 -3.53 0.04; Mo(s) -3.37 -1.63 0.03"}, "doubts": ["Some of these results are doubtful; see the notes after them."], "notes_on_the_results": {"doubts": ["In DFT 2 of its 5 starts didn't stay whole, and the lowest of those became BHCl* + Cl*, so this minimum may be a high and short-lived one, whose energy is no guide to how strongly the face binds it."]}, "run_times": ["a search for a fragment's poses with the learned potential PET-MAD (70 atoms): 412 s on 16 vCPUs (Intel Xeon).", "relaxations with a learned potential, and not DFT (70 atoms): 16 s on one shared H100.", "rev-vdW-DF2 relaxation of a slab, 6 runs (66 to 70 atoms): 29 to 344 s each on 16 vCPUs (AMD EPYC, Intel Xeon).", "rev-vdW-DF2 single point on a slab, with a search for lower electronic states, 4 runs (66 to 70 atoms): 16 to 1,305 s each on 16 vCPUs (AMD EPYC, Intel Xeon).", "r²SCAN+rVV10 single point on a slab, with a search for lower electronic states, 2 runs (66 to 70 atoms): 117 to 436 s each on 16 vCPUs (AMD EPYC, Intel Xeon).", "optB88-vdW single point on a slab, with a search for lower electronic states, 2 runs (66 to 70 atoms): 36 to 173 s each on 16 vCPUs (AMD EPYC, Intel Xeon).", "RPBE single point on a slab, with a search for lower electronic states, 2 runs (66 to 70 atoms): 34 to 168 s each on 16 vCPUs (AMD EPYC, Intel Xeon).", "rev-vdW-DF2 force constants of an adsorbate by finite differences in the DFT code (70 atoms): 386 s on 16 vCPUs (AMD EPYC)."]}